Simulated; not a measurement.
{"film": "amorphous InGaZnO₄", "defect": "an oxygen vacancy", "method": "Plane-wave PAW DFT in VASP 6.6.1, with the potentials In_d, Ga_d_GW, Zn, O and H, at 450 eV, in a periodic amorphous cell of about 72 metal atoms, made self-consistent at the one k-point (¼, ¼, ¼). Each run begins with a rough one in PBEsol, which in a charged cell gives a BRMIX warning, as it starts from neutral atoms. Every run is a single point at a structure that r²SCAN relaxed in our DFT code, in a cell that a learned potential had quenched. A defect's structure is a minimum from a search about one site. It needn't be the lowest there, nor its charge the stable one. The cell has one defect for about 100 O, and a uniform background cancels any charge. Its O are matched to the perfect film's by the least movement, which also names any vacant site, and a distance from the defect is from the nearest of that site and its H. r²SCAN and LAK are meta-GGAs, and HSE06 is a screened hybrid. A shift is a core electron's binding energy, as XPS sees it, less its element's mean in the perfect cell. An initial-state shift has no hole, and is that of the depth of r²SCAN's 1s level, for the metals too. A shift with the hole comes from the cost in total energy of taking an electron from one atom's O 1s, In 3d, Ga 2p or Zn 2p shell and out of the cell, while the valence electrons relax, without spin, and the atoms and the other core electrons are held. That cost less the 1s level's depth is set against its mean over eight O, or two atoms of that metal, drawn at random from the perfect cell, and the difference is added to the initial-state shift. A defect's cell is aligned with the perfect one on the levels of the half of the atoms that lie furthest from the defect. The atoms described are any hydroxyl's O, the nearest metal to any H on metal and, where electrons are trapped, the nearby metal or pair of metals whose spheres gain most s electrons in r²SCAN. Beside an H, those must also match the metals that hold the electrons in our DFT code. If that leaves no O or no metal, the most changed one is added, which is that within 4 Å whose 1s level the defect moves most, up or down. In, Ga and Zn count as bonded to O within 2.65, 2.35 and 2.5 Å, and to H within 2.45, 2.2 and 2.25, and H to O within 1.3.", "film's_making": "The film is modelled by 8 cubic, periodic and stoichiometric cells of 168 atoms, with no surface and no hydrogen of their own. A learned potential cooled each from a melt, at 10 K/ps from 1,900 to 700 K, at no pressure. r²SCAN relaxed the cells to zero pressure, though a cube keeps a shear stress of about 1 GPa, and aged them: it put a vacancy (neutral, and +2) or a proton at each O, or a hydride beside each metal atom, relaxed, undid that and relaxed again, and kept any form that was over 0.04 eV lower with no O–O or metal–metal bond. A wider search can still find lower ones. A sputtered or ALD film isn't made so, and its structure may differ.", "known_errors": "An initial-state shift can have the wrong sign beside a defect: in our first 450 or so defects, r²SCAN's hole added 0.4 to 1.0 eV at a hydroxyl, and took 0.3 to 1.0 eV from a metal with trapped electrons, 0.2 ± 0.1 from a hydride's metal and 0.1 ± 0.2 from an O beside a vacancy. Beside a charged defect that was alone, with no free carriers, the shifts would be roughly 0.2 eV higher for each positive charge and lower for each negative one, which can be 100% of them, and that isn't added. The few drawn atoms leave the zero of the shifts with a hole unsure by about 0.04 eV, or 8% of a shift of 0.5 eV. In five defects' cells, a cutoff of 600 eV or four k-points moved r²SCAN's shifts by at most 0.01 eV, or 2% of their mean size. Between gases, such shifts were within about 5% of those of PySCF with all electrons, though each metal had only two or three gases. No larger cell was tried, and no second code has repeated a film.", "lab_check": "Against hydroxyls' measured O 1s shifts in eight crystalline hydroxides and oxyhydroxides, r²SCAN's were 14% (0.16 eV) off on average, mostly too small, which passes our bar of 25%. LAK's and HSE06's were 12% off. In amorphous InGaZnO₄, ZnGa₂O₄ and ZnAl₂O₄, seven separations of O 1s from a metal's line, less the same in that metal's own oxide, were 92% (0.23 eV) off in r²SCAN, which misses that bar, though the sources themselves scatter by 0.1 to 0.3 eV. The shifts of metal–metal bonds in GaSe and InSe had the right sign and were 33% too small, but are too few for a test. No shift at a vacancy or a hydride was checked.", "series": "XPS shifts: oxygen vacancies in amorphous InGaZnO₄", "cell": {"name": "cell 4, site 73", "atoms_with_no_defect": "In24 Ga24 Zn24 O96", "side_Å": 12.96, "film's_density_g/cm³": 5.84}, "charge": "0", "metals_about_the_vacant_site_in_the_perfect_film": "In2Ga", "atoms_within_4_Å_of_the_defect_or_described_below,_by_their_numbers_in_this_cell,_xyz_in_Å": "the vacant site: 0.00 0.00 0.00; Ga 42: -0.19 1.52 0.70; In 5: 1.66 0.37 -0.77; In 4: -0.88 -2.40 0.77; O 92: -2.48 -1.37 0.12; O 163: 2.27 1.30 1.20; O 143: -2.08 1.95 0.47; O 122: -0.12 1.38 2.56; O 78: 1.22 -2.70 1.09; O 74: 1.42 -0.67 -2.75; O 76: 0.07 3.22 -0.09; O 111: 3.22 -0.97 -0.36; O 79: -0.18 -3.14 -1.33; O 152: -0.25 1.90 -2.85; In 19: -3.41 0.34 0.91; O 149: -1.67 -0.85 -3.04; In 3: -1.57 2.95 -1.46; In 13: 0.02 -2.06 -3.11; In 7: 1.79 0.81 3.20; O 110: -0.72 -2.40 2.84; O 125: 2.66 1.76 -2.08; Ga 26: 2.96 -2.59 0.42", "about_this_form": ["In r²SCAN this form's highest filled level lies 0.3 to 0.7 eV under the conduction edge. "], "atoms": [{"line": "O 1s of atom 163", "is": "the most changed O within 4 Å", "neighbours_(and_how_many_O_each_metal_has)": "Ga at 1.89 Å (6 O), In at 2.11 Å (5 O), In at 2.26 Å (4 O)", "from_the_defect_Å": 2.88, "in_the_perfect_film": "Ga at 1.93 Å (6 O), In at 2.16 Å (5 O), In at 2.19 Å (5 O)", "moved_from_there_Å": 0.12, "initial-state_shift_in_r²SCAN_eV": -0.92, "of_which_the_change_from_the_perfect_film_eV": -0.27, "shift_with_the_hole_eV": {"r²SCAN": -1.21, "LAK": -1.24, "HSE06": -1.28}}, {"line": "In 3d of atom 5", "is": "a metal with a share of the trapped electrons", "neighbours": "O at 2.10, 2.16, 2.25 and 2.26 Å; nearest metal Ga at 2.63 Å", "from_the_defect_Å": 1.86, "in_the_perfect_film": "O at 2.06, 2.10, 2.11, 2.19 and 2.21 Å; nearest metal Ga at 3.01 Å", "moved_from_there_Å": 0.24, "s_electrons_gained_in_r²SCAN": 0.11, "initial-state_shift_in_r²SCAN_eV": -0.09, "of_which_the_change_from_the_perfect_film_eV": 0.14, "shift_with_the_hole_eV": {"r²SCAN": -0.62, "LAK": -0.62, "HSE06": -0.71}}, {"line": "Ga 2p of atom 42", "is": "a metal with a share of the trapped electrons", "neighbours": "O at 1.87, 1.89 and 1.96 Å; nearest metal In at 2.63 Å", "from_the_defect_Å": 1.69, "in_the_perfect_film": "O at 1.83, 1.84, 1.85 and 1.93 Å; nearest metal In at 2.98 Å", "moved_from_there_Å": 0.19, "s_electrons_gained_in_r²SCAN": 0.09, "initial-state_shift_in_r²SCAN_eV": -0.03, "of_which_the_change_from_the_perfect_film_eV": 0.15, "shift_with_the_hole_eV": {"r²SCAN": -0.6, "LAK": -0.65, "HSE06": -0.66}}], "other_atoms_within_4_Å": {"columns": "the atom (and its neighbours), its distance from the defect in Å, its initial-state shift in r²SCAN, and the change in that from the perfect film, in eV", "rows": ["In 4 (5 O) 2.67 0.29 0.37", "O 92 (In3) 2.83 -0.29 0.23", "O 143 (In2GaZn) 2.90 -0.06 -0.07", "O 122 (InGa2) 2.91 0.09 -0.15", "O 78 (InGa2Zn) 3.16 0.07 0.14", "O 74 (In3) 3.17 -0.42 -0.04", "O 76 (In2Ga) 3.22 -0.36 -0.21", "O 111 (InGa2) 3.39 -0.26 -0.06", "O 79 (In2Zn2) 3.42 0.50 0.10", "O 152 (In2GaZn) 3.44 -0.29 0.03", "In 19 (5 O) 3.55 -0.28 -0.05", "O 149 (In2Ga) 3.57 0.03 0.04", "In 3 (6 O) 3.65 0.15 -0.08", "In 13 (4 O) 3.73 0.59 -0.01", "In 7 (5 O) 3.75 0.10 -0.10", "O 110 (InGaZn) 3.79 -0.34 0.15", "O 125 (In3) 3.81 -0.55 -0.13", "Ga 26 (4 O) 3.95 -0.13 0.04"]}, "initial-state_shifts_in_r²SCAN_of_the_cell's_95_O": {"mean_change_from_the_perfect_film_of_the_13_within_4_Å_eV": -0.02, "greatest_eV": {"here": 1.15, "at_the_same_sites_in_the_perfect_film": 1.13}, "number_over_+0.8_eV": {"here": 1, "at_the_same_sites_in_the_perfect_film": 1}}, "mean_seconds_for_one_hole_on_16_vCPUs,_with_the_last_two_starting_from_r²SCAN's_orbitals": {"the start in PBEsol": 262, "r²SCAN": 380, "LAK": 426, "HSE06": 2273}, "run_times": ["r²SCAN ground state, with core levels and field gradients, in VASP, 2 runs (167 to 168 atoms): 696 to 1,881 s each on 16 vCPUs (AMD EPYC, Intel Xeon).", "single points with a core hole in r²SCAN, then LAK, then HSE06, in VASP, 3 runs (167 atoms): 2,793 to 3,740 s each on 16 vCPUs (AMD EPYC, Intel Xeon).", "LAK ground state, with core levels and field gradients, in VASP (167 atoms): 888 s on 16 vCPUs (AMD EPYC).", "HSE06 ground state, with core levels and field gradients, in VASP (167 atoms): 2,458 s on 16 vCPUs (Intel Xeon)."]}